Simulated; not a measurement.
{"formula": "CsLu7S11", "space_group": "Cmce", "property": "an insulator's quasiparticle gap, with spin–orbit coupling", "method": {"name": "G₀W₀ with spin–orbit coupling, starting from the crystal as relaxed in r²SCAN+rVV10", "program": "dft", "run_in": "G₀W₀ with spin–orbit coupling", "as_run": ["G₀W₀ from r²SCAN, by the DFT code, on the structure that r²SCAN+rVV10 relaxed in the DFT code, with the screening's full dependence on frequency and without phonons. Each band edge is then moved as spin–orbit coupling moves it in r²SCAN. G₀W₀'s gap includes the effect of the self-energy's off-diagonal terms."], "by_quantity": ["band gap, least direct gap: G₀W₀ from r²SCAN, plus r²SCAN's shift by spin–orbit coupling"], "in_general": "One step of many-body perturbation theory corrects the band edges, usually r²SCAN's. With elements beyond Ni, each then moves as spin–orbit coupling moves it in r²SCAN. Excitons and phonons are left out. On 23 heavy-atom crystals it missed measured gaps by 0.2 eV on average and 0.9 at worst, mostly too wide. Beyond those, CsF's was 0.8 too narrow. Those tests extrapolated the basis, where this calculation takes the DFT code's correction for it, and their errors needn't hold where compact d or f levels form a band edge. None of these tests had the self-energy's off-diagonal terms. The DFT code calculates the quasiparticle levels, and r²SCAN's with and without the coupling. Our own scripts extrapolate the first in k-points, apply the DFT code's correction for the incomplete basis and the effect of its off-diagonal terms, interpolate them onto the crystal's denser bands, and add the coupling's effect.", "caveats": ["No parameter was fitted to measurement, but r²SCAN is G₀W₀'s usual start here because it came nearest to measured gaps in tests, which may have included this crystal."]}, "caution": "Some of these results are doubtful; see the notes after them.", "values": {"band_gap_by_G₀W₀_plus_r²SCAN's_shift_by_spin–orbit_coupling_in_eV": 3.4, "least_direct_gap_by_G₀W₀_plus_r²SCAN's_shift_by_spin–orbit_coupling_in_eV": 3.49, "excess_of_the_least_direct_gap_over_the_band_gap_by_G₀W₀_plus_r²SCAN's_shift_by_spin–orbit_coupling_in_eV": 0.09}, "structure": {"cell": {"a": 15.157, "b": 13.294, "c": 18.701}, "sites": [["Cs", "8f", 0, 0.0884, 0.0921], ["Lu", "8c", 0.25, 0.25, 0], ["Lu", "8d", 0.3764, 0, 0], ["Lu", "8f", 0, 0.0964, 0.6755], ["Lu", "16g", 0.127, 0.1742, 0.3269], ["Lu", "16g", 0.2434, 0.0797, 0.8409], ["S", "8e", 0.25, 0.2628, 0.25], ["S", "8f", 0, 0.0742, 0.4097], ["S", "8f", 0, 0.2377, 0.2464], ["S", "16g", 0.1263, 0.1612, 0.5824], ["S", "16g", 0.1277, 0.1727, 0.9166], ["S", "16g", 0.1294, 0.002, 0.7453], ["S", "16g", 0.2447, 0.0861, 0.4175]], "relaxed_in": "r²SCAN+rVV10", "starting_structure": "a measured one from the Crystallography Open Database"}, "notes_on_the_results": {"notes": ["G₀W₀ from r²SCAN, by the DFT code, on the structure that r²SCAN+rVV10 relaxed in the DFT code, with the screening's full dependence on frequency and without phonons. Each band edge is then moved as spin–orbit coupling moves it in r²SCAN. G₀W₀'s gap includes the effect of the self-energy's off-diagonal terms.", "Band gap in G₀W₀, with spin–orbit coupling: 3.40 eV, indirect, from Γ to the zone-boundary point k = (1, 0, 0). The least direct gap is 3.49 eV, at the zone-boundary point k = (1, 0, 0). Here k is in the reciprocal axes of the conventional cell. Without the coupling the band gap is 3.43 eV. The steps and the error that follow are of that gap.", "In r²SCAN without rVV10, G₀W₀'s two edge states lie 2.19 eV apart. The quasiparticles' weights Z are 0.78 at the top and 0.80 at the bottom.", "Convergence: 3 k-points, with the screening and the empty bands cut off at 100 eV, give an unconverged 3.25 eV between the two states that form the edges once the basis is corrected, but before the bands mix. Extrapolating the mesh, from 2 and 3 points, changes that by +0.03 eV. The DFT code's own correction for the incomplete basis, taken from two further runs on that finer mesh, one without it and one with it and with the program's own choice of bands and screening cutoff, changes it by +0.22 eV. The self-energy's off-diagonal terms, which let the bands mix, are from one more run on that mesh, and change the gap by −0.06 eV. An edge lies between the mesh's points, where the correction is interpolated. The numerical error is about ±0.25 eV, mostly from the basis. That error's share from the basis isn't measured for this crystal, but is taken as 40% of the correction, and at least 0.25 eV. That of the mixing isn't estimated, and is left out.", "Where r²SCAN mixes Lu's filled 4f levels into the valence top, the off-diagonal terms can undo part of that and raise the top, though no second code has checked by how much. The weights Z, the gaps between the same states and any remark on the bands' order are for the states before they mix. The compact f levels of Lu converge very slowly with the basis in GW, so where they form a band edge, the gap rests on the DFT code's correction for that basis, and may be off by a few tenths of an eV. But its accuracy isn't established for Lu, where the error may be larger.", "The self-energy's off-diagonal terms, which G₀W₀ usually leaves out, are included here. They change its band gap by −0.06 eV, and that figure may be off by an amount that isn't measured for this crystal."], "on_the_method": {"caveats": ["Where r²SCAN mixes Lu's filled 4f levels into the valence top, the off-diagonal terms can undo part of that and raise the top, though no second code has checked by how much. The weights Z, the gaps between the same states and any remark on the bands' order are for the states before they mix. The compact f levels of Lu converge very slowly with the basis in GW, so where they form a band edge, the gap rests on the DFT code's correction for that basis, and may be off by a few tenths of an eV. But its accuracy isn't established for Lu, where the error may be larger.", "The self-energy's off-diagonal terms, which G₀W₀ usually leaves out, are included here. They change its band gap by −0.06 eV, and that figure may be off by an amount that isn't measured for this crystal.", "An edge lies between the mesh's points, where the correction is interpolated. The numerical error is about ±0.25 eV, mostly from the basis. That error's share from the basis isn't measured for this crystal, but is taken as 40% of the correction, and at least 0.25 eV. That of the mixing isn't estimated, and is left out."], "uncertainty_of_the_calculation": {"band gap": "0.25 eV"}}}, "run_times": {"this_calculation": ["G₀W₀@r²SCAN quasiparticle energies with their ground state, 2 runs (76 atoms, 4,778 bands, 100 eV screening cutoff): 8.0 min (2 k-points) and 15 min (3 k-points) on 60 vCPUs (AMD EPYC).", "G₀W₀@r²SCAN quasiparticle energies without the basis correction, with their ground state (76 atoms, 3 k-points, 4,778 bands, 100 eV screening cutoff): 4.4 min on 60 vCPUs (Intel Xeon).", "G₀W₀@r²SCAN quasiparticle energies with the basis correction, with their ground state (76 atoms, 3 k-points, 3,034 bands, 100 eV screening cutoff): 14 min on 60 vCPUs (Intel Xeon).", "G₀W₀@r²SCAN quasiparticle energies with the basis correction and off-diagonal terms, with their ground state (76 atoms, 3 k-points, 3,034 bands, 100 eV screening cutoff): 7.0 min on 60 vCPUs (Intel Xeon).", "r²SCAN+rVV10 single point with band energies (76 atoms, 8 k-points, bands at 1 k-point): 31 s on 16 vCPUs (AMD EPYC).", "r²SCAN single point, 2 runs (76 atoms): 27 s (8 k-points) and 1.7 min (32 k-points) on 16 vCPUs (Intel Xeon).", "r²SCAN single point with band energies, 2 runs (76 atoms, 8 k-points): 61 s (bands at 8 k-points) and 62 s (bands at 12 k-points) on 16 vCPUs.", "r²SCAN+SOC single point with band energies (76 atoms, 8 k-points, with a search for the band edges over many further k-points): 5.8 min on 16 vCPUs (Intel Xeon).", "Together these used 51 vCPU-hours."]}}